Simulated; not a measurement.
{"formula": "Rb2TeI6", "space_group": "Fm-3m", "property": "the gap in a hybrid whose share of exact exchange follows the crystal's screening", "method": {"name": "a dielectric-dependent hybrid, starting from the crystal as relaxed in r²SCAN+rVV10", "program": "dft", "run_in": "DD-r²SCANH with spin–orbit coupling", "in_general": "DD-r²SCANH is r²SCAN with a share 1/ε∞ of exact exchange at every range. Elements beyond Ni bring spin–orbit coupling, except beside some lanthanides. Zero-point motion, narrowing wide gaps by up to 1 eV, is omitted. Allowing for both, over 39 solids (Riemelmoser et al., 2026, Nat. Commun. 17, 8323) its mean error was 0.1 eV for gaps under 4.5 eV and 0.4 above. HSE06 rivals it only below 2 eV. The DFT code gives the permittivity and the levels, and our own scripts find the band edges among them.", "caveats": ["This hybrid has no fitted number, but its authors chose r²SCAN as its base by agreement with measured band gaps, and this crystal may have been among those compared."]}, "notes": ["That share is the inverse of the electronic permittivity, which by perturbation theory in r²SCAN is 5.29."], "structure": {"cell": {"a": 11.579}, "sites": [["Rb", "8c", 0.25, 0.25, 0.25], ["Te", "4a", 0, 0, 0], ["I", "24e", 0.2535, 0, 0]], "relaxed_in": "r²SCAN+rVV10", "starting_structure": "a calculated one from the Materials Cloud three-dimensional crystals database, as copied in the data set Massive Atomic Diversity"}, "values": {"band_gap_by_DD-r²SCANH_in_eV": 1.94, "excess_of_the_least_direct_gap_over_the_band_gap_by_DD-r²SCANH_in_eV": 0.33, "electronic_permittivity_by_r²SCAN": 5.29}, "notes_on_the_results": {"notes": ["The DFT code calculated the crystal as relaxed in r²SCAN+rVV10, with no atom moved, in the dielectric-dependent hybrid DD-r²SCANH, which here is r²SCAN with 18.9% exact exchange at every range.", "Band gap in DD-r²SCANH, with spin–orbit coupling: 1.94 eV, indirect, from X to L. The least direct gap is 2.27 eV, at L. Without the coupling the band gap is 2.14 eV. The change that the coupling makes was found on a coarser k-mesh."]}, "run_times": {"this_calculation": ["r²SCAN DFPT permittivity and Born charges with their ground state (9 atoms, 4×4×4 k-mesh, further k-points of its own for the field's response): 15 s on 16 vCPUs (AMD EPYC).", "r²SCAN-based global hybrid single point (9 atoms, 4×4×4 k-mesh): 66 s on 16 vCPUs (Intel Xeon).", "r²SCAN+SOC single point with band energies (9 atoms, 16 k-points, with a search for the band edges over many further k-points): 8 s on 16 vCPUs (AMD EPYC).", "r²SCAN-based global hybrid single point with band energies (9 atoms, 3×3×3 k-mesh, bands at 3 k-points): 98 s on 16 vCPUs (Intel Xeon).", "r²SCAN-based global hybrid+SOC single point with band energies (9 atoms, 3×3×3 k-mesh, bands at 2 k-points): 99 s on 32 vCPUs (AMD EPYC).", "Together these used 1.7 vCPU-hours."]}}